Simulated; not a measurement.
{"formula": "Ba3Cu2Zn", "space_group": "P4/mmm", "property": "relaxed structure and formation energy", "method": {"name": "r²SCAN", "program": "dft", "known_error": "On alloys and other crystals with few anions or none in our tests, it missed measured formation enthalpies by 0.05 eV per atom and volumes by 1.5% on average. Its competing phases and elements may have used any of our builds. Put on one zero, their energies agreed within 0.13 meV per atom in nine of ten, but about one magnetic run in fifty ended in another state."}, "notes": ["A learned potential took the relaxation's first steps, and DFT finished it. No distortion of lower symmetry was looked for, except any that an order of spins or orbitals brings, so the crystal may be unstable against one.", "The hull is built from a list of measured and predicted phases of these elements, in the same method. Most of those were relaxed by a learned potential and then loosely by DFT, which in a few left the potential's cell as it was.", "In our tests the cohesive energies of 22 transition metals missed by 0.4 eV per atom on average, and a compound carries its elements' errors in proportion.", "The states at the Fermi level are averaged over about 0.1 eV.", "A label such as Ba1 counts that element's sites, in the structure's order.", "The formation energy is relative to bcc Ba, fcc Cu and hcp Zn.", "Our list of phases has no other structure of this formula, so none was compared."], "caution": "Some of these results are doubtful; see the notes after them.", "values": {"formation_energy_eV_per_atom": 0.031, "energy_above_hull_meV_per_atom": 127, "cohesive_energy_eV_per_atom": 2.53, "band_gap_eV": 0.0, "states_at_fermi_level_per_eV_per_atom": 0.95, "unenhanced_sommerfeld_coefficient_mJ_per_K2_per_mol_of_atoms": 2.23, "density_g_per_cm3": 5.32, "volume_Å3_per_atom": 31.45, "magnetic_order": "none", "list_of_orders": [{"order": "parallel spins", "energy_meV_per_magnetic_atom": -3.5}, {"order": "no moments", "energy_meV_per_magnetic_atom": 0}], "dimensions_of_bonding": 3, "is_polar": false, "nearest_neighbours_Å": {"Ba–Cu": 3.41, "Ba–Zn": 3.5}, "neighbours": {"Ba1": "8 Cu at 3.43 Å and 6 Ba (2 at 3.91 and 4 at 3.96 Å)", "Ba2": "4 Cu at 3.41 Å, 4 Zn at 3.50 Å and 5 Ba (1 at 3.91 and 4 at 3.96 Å)", "Cu": "8 Ba (4 at 3.41 and 4 at 3.43 Å)", "Zn": "8 Ba at 3.50 Å"}, "shortest_distances_of_other_pairs_Å": {"Cu–Cu": 3.94, "Zn–Zn": 3.96}, "lowest_mixture_of_other_formulas": [{"formula": "BaCu", "space_group": "P6_3/mmc", "share_of_atoms": 0.444, "formation_energy_eV_per_atom": -0.039, "structure_is_from": "the Materials Project"}, {"formula": "Ba2Zn", "space_group": "I4/mmm", "share_of_atoms": 0.333, "formation_energy_eV_per_atom": -0.149, "structure_is_from": "the Materials Project"}, {"formula": "BaCu2Zn", "space_group": "R-3m", "share_of_atoms": 0.222, "formation_energy_eV_per_atom": -0.129, "structure_is_from": "Alexandria"}], "energy_above_that_mixture_meV_per_atom": 127}, "structure": {"cell": {"a": 3.964, "c": 12.005}, "sites": [["Ba", "1a", 0, 0, 0], ["Ba", "2g", 0, 0, 0.3255], ["Cu", "2h", 0.5, 0.5, 0.164], ["Zn", "1d", 0.5, 0.5, 0.5]], "relaxed_in": "r²SCAN", "before_relaxation": {"source": "a guess, made by putting other elements into a structure that a learned potential had relaxed, and scaling its cell", "space_group": "P4/mmm", "cell": {"a": 3.929, "c": 12.008}, "sites": [["Ba", "1a", 0, 0, 0], ["Ba", "2g", 0, 0, 0.322], ["Cu", "2h", 0.5, 0.5, 0.1599], ["Zn", "1d", 0.5, 0.5, 0.5]]}}, "notes_on_the_results": {"notes": ["This is the lowest state found from two collinear starts. The list's distances and energies, per Zn, are from rougher runs with fewer k-points, on the structure relaxed from parallel spins. With the two compared states relaxed and with the full k-points, none of them keeps its moments."]}, "run_times": {"relaxation_and_ground_state": ["The learned potential PET-MAD, first guess at the structure, which DFT may not use (6 atoms): 15 s on 4 vCPUs (AMD EPYC).", "r²SCAN single point, 7 runs (6 atoms): from 7 s (243 k-points, light settings) to 66 s (486 k-points, spin-polarised) on 4 vCPUs (AMD EPYC), summing to 3.0 min.", "r²SCAN relaxation, 3 runs (6 atoms, 4 steps): from 8 s (486 k-points) to 16 s (196 k-points, spin-polarised) on 16 vCPUs (AMD EPYC), summing to 36 s.", "r²SCAN single point with band energies (6 atoms, 256 k-points, bands at 126 k-points): 19 s on 4 vCPUs (AMD EPYC).", "Together these used 24 vCPU-minutes."]}}